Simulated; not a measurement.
{"property": "binding energies and charge levels of a defect pair", "host": "wurtzite ZnO", "formula": "ZnO", "space_group": "P6_3mc", "defect": "Mg on a site of Zn next to a vacancy of O", "symbol": "Mg_Zn–v_O", "method": "The defects' values and the gaps are calculated by DFT, and not measured. The main ones are the hybrid HSE06's, with PBE0's and r²SCAN's beside them where those were obtained. The program is the DFT code, a plane-wave PAW code, at 420 eV, with one mean-value k-point in each supercell. In every functional the cell is held at r²SCAN's lattice, and the host's sites and the distances between them are r²SCAN's. At each charge r²SCAN relaxed many starts in the small cell (sites, bonds made or broken, spins and random moves), and the best of those in the main cell. HSE06 then relaxed the best few at the charges that might be stable, with further starts where a carrier might settle on one atom. PBE0, whose gap is wider, relaxed HSE06's lowest states again. Charged cells have Kumagai and Oba's correction (Phys. Rev. B 89, 195205), by our own code, with the static permittivity. Band edges are the perfect crystal's in the same functional, a hybrid's from a coarse mesh plus r²SCAN's change to a fine one, and they aren't shifted to the measured gap. As a check of the size, r²SCAN's lowest structures were relaxed again in the large cell. There is no spin–orbit coupling, dispersion term or vibrational energy. Each run's spin is collinear and fixed. Open shells with no net spin were tried only on dangling bonds in a covalent crystal, or where some moments had turned over by themselves. Holes on separate anions were mostly tried only with parallel spins, so their net spin is undecided.", "known_error": "Against 60 measured levels of pairs, most of them in Si and none a deep one in an oxide, this method's HSE06 missed by 0.09 eV on average and by at most 0.42, so close levels or spins may be in the wrong order, and 14 of the 60 came out metastable or at or beyond a band's edge. Against 18 measured binding energies HSE06 missed by 0.21 eV on average and by at most 0.74, nearly always binding too strongly. Other functionals' values weren't checked against measurements. Levels in wide-gap oxides and nitrides are probably less sure, since they move with the share of exact exchange. The large cell moved about 95% of r²SCAN's levels and bindings by 0.09 eV or less, though it tends to move a layered host's further. Searching 61 defects again, with three times the random moves, found a lower state in HSE06 for 5 of them, by 0.2 to 0.5 eV, and at 7 of 183 stable charges.", "definitions": "The two parts are nearest neighbours of their kinds of site, and an interstitial lies beside its partner or on an atom beside it. A binding energy is the separate parts' energy less the pair's, so it's positive where they attract. At a fixed charge the parts share it in the cheapest way that their counted states allow, which may leave a hole (h⁺) or an electron (e⁻) to the crystal. At a given Fermi level each has its own stable charge, and electrons come and go at that level. A neutral defect is the lowest of its neutral state and its charged ones with their carriers given to the crystal, at the band's edge or self-trapped. Each charge has the lowest sites, shape and spin that were found for it, so a level may join states on unlike sites. Levels are thermodynamic. Stable charges, structures and unlabelled values are HSE06's. A level at or just beyond an edge is of a localised state, and may lie inside the real gap, above all where HSE06's is too narrow. Another functional's values are for the same charges, from its own valence band, and may lie outside its own gap. They're left out where no such state was obtained in it, or its lowest isn't counted. A state isn't counted if a carrier has over 30% of its weight spread on the far half of the atoms, so shallow, hydrogen-like levels are missing, and such a donor or acceptor shows as charged across the gap. Nor is one in which the host breaks down at an extreme charge, by joining its anions with more holes than the parts bring or by further atoms leaving their sites, though most that have a milder charge's shape do count, as do most pairs with v_O at +2. Such states weren't searched in full. A state's energy is its cell's less the perfect cell's, with its electrons exchanged at the valence band's top and no reservoir for its atoms. Its nearest atoms are in Å from its middle. An atom's moment is the spin in its share of the cell, which can be a neighbour's dangling bond's. A small v is a vacancy.", "notes_with_values_in_HSE06_unless_they_name_another_method": [], "band_gap_eV": {"HSE06": 2.53, "PBE0": 3.21, "r2SCAN": 1.24}, "binding_energies": {"at_fixed_charge": [{"reaction": "Mg_Zn(0) + v_O(+2) → Mg_Zn–v_O(+2)", "binding_eV": {"HSE06": -0.2, "PBE0": -0.2, "r2SCAN": -0.2, "r2SCAN_in_the_large_cell": -0.21}}, {"reaction": "Mg_Zn(0) + v_O(0) → Mg_Zn–v_O(0)", "binding_eV": {"HSE06": -0.45, "PBE0": -0.45, "r2SCAN": -0.46, "r2SCAN_in_the_large_cell": -0.47}}], "by_fermi_level_in_HSE06": [{"fermi_level": "the valence band's top", "reaction": "Mg_Zn(0) + v_O(+2) → Mg_Zn–v_O(+2)", "binding_eV": {"HSE06": -0.2}}, {"fermi_level": "mid-gap", "reaction": "Mg_Zn(0) + v_O(+2) → Mg_Zn–v_O(+2)", "binding_eV": {"HSE06": -0.2}}, {"fermi_level": "the conduction band's bottom", "reaction": "Mg_Zn(0) + v_O(0) → Mg_Zn–v_O(0)", "binding_eV": {"HSE06": -0.45}}], "between_neutral_defects_in_HSE06": {"binding_eV": {"HSE06": -0.45}, "with_their_carriers_in_the_crystal": []}, "further_apart_in_r2SCAN": {"charge": 2, "about": "Some pairings beyond nearest neighbours, on the nearest pair's kinds of site, each relaxed once at its spin, with no search. A negative energy means that it's bound more strongly.", "pairings": [{"sites_apart_Å": 3.23, "energy_above_the_nearest_pair_eV": {"r2SCAN": -0.24}}, {"sites_apart_Å": 3.79, "energy_above_the_nearest_pair_eV": {"r2SCAN": -0.25}}, {"sites_apart_Å": 3.79, "energy_above_the_nearest_pair_eV": {"r2SCAN": -0.23}}, {"sites_apart_Å": 4.57, "energy_above_the_nearest_pair_eV": {"r2SCAN": -0.19}}, {"sites_apart_Å": 4.57, "energy_above_the_nearest_pair_eV": {"r2SCAN": -0.17}}]}}, "stable_charges_in_HSE06": [2, 0], "charge_transition_levels": [{"transition": "(+2/0)", "above_valence_band_eV": {"HSE06": 1.76, "PBE0": 2.13, "r2SCAN": 0.8, "r2SCAN_in_the_large_cell": 0.79}, "below_conduction_band_in_HSE06_eV": 0.77}], "levels_of_metastable_charges_between": [{"transition": "(+2/+1)", "above_valence_band_eV": {"HSE06": 2.04, "r2SCAN": 1.09}, "below_conduction_band_in_HSE06_eV": 0.49}, {"transition": "(+1/0)", "above_valence_band_eV": {"HSE06": 1.47, "r2SCAN": 0.51}, "below_conduction_band_in_HSE06_eV": 1.06}], "parts_alone": {"Mg_Zn": {"stable_charges_in_HSE06": [0], "charge_transition_levels": []}, "v_O": {"stable_charges_in_HSE06": [2, 0], "charge_transition_levels": [{"transition": "(+2/0)", "above_valence_band_eV": {"HSE06": 1.63, "PBE0": 2.0, "r2SCAN": 0.67, "r2SCAN_in_the_large_cell": 0.66}, "below_conduction_band_in_HSE06_eV": 0.9}], "levels_of_metastable_charges_between": [{"transition": "(+2/+1)", "above_valence_band_eV": {"HSE06": 1.9, "PBE0": 2.27, "r2SCAN": 0.96, "r2SCAN_in_the_large_cell": 0.95}, "below_conduction_band_in_HSE06_eV": 0.63}, {"transition": "(+1/0)", "above_valence_band_eV": {"HSE06": 1.36, "PBE0": 1.73, "r2SCAN": 0.39, "r2SCAN_in_the_large_cell": 0.38}, "below_conduction_band_in_HSE06_eV": 1.17}]}}, "states": [{"method": "HSE06", "charge": 2, "stable_for_fermi_levels_eV": [0.0, 1.76], "net_spin_μB": 0, "structure": "One Mg lies 0.81 Å from a 4-fold site of Zn, with 4 O at 1.91 to 2.18 Å and 3 Zn at 2.74 Å. A 4-fold site of O is empty, 2.79 Å from the Mg.", "energy_eV": {"HSE06": 1958.038}, "of_which_Kumagai_Oba_correction_eV": 0.543, "nearest_atoms": ["Mg 0.00 0.00 -1.39", "O 1.65 -0.95 -1.24", "O -1.65 -0.95 -1.24", "O 0.00 1.90 -1.24", "O 0.00 0.00 -3.58", "Zn -1.99 -1.16 2.16", "Zn 1.99 -1.16 2.16", "Zn 0.00 2.31 2.17", "Zn 0.00 2.01 -3.26", "Zn 1.74 -1.00 -3.26", "Zn -1.74 -1.00 -3.26"], "next_state_found": {"method": "HSE06", "higher_by_eV": {"HSE06": 0.22}, "net_spin_μB": 0, "structure": "One Mg lies 0.44 Å from a 4-fold site of Zn, with 3 O at 1.89 Å. A 4-fold site of O is empty, 2.41 Å from the Mg."}}, {"method": "HSE06", "charge": 1, "stable_for_fermi_levels_eV": null, "net_spin_μB": 1, "structure": "One Mg lies 0.33 Å from a 4-fold site of Zn, with 3 O at 1.91 Å. A 4-fold site of O is empty, 2.31 Å from the Mg. Its largest moments, in μB, are 0.18 on Zn, 0.18 on Zn, 0.18 on Zn and 0.10 on Mg.", "energy_eV": {"HSE06": 1960.079}, "of_which_Kumagai_Oba_correction_eV": 0.124}, {"method": "HSE06", "charge": 0, "stable_for_fermi_levels_eV": [1.76, 2.53], "net_spin_μB": 0, "structure": "One Mg lies on a 4-fold site of Zn, with 3 O at 1.93 Å. A 4-fold site of O is empty, 2.09 Å from the Mg.", "energy_eV": {"HSE06": 1961.552}, "of_which_Kumagai_Oba_correction_eV": 0, "nearest_atoms": ["Mg 0.00 0.00 -1.04", "Zn 0.00 1.64 1.64", "Zn -1.42 -0.82 1.64", "Zn 1.42 -0.82 1.64", "O 0.00 1.86 -1.57", "O 1.61 -0.93 -1.56", "O -1.61 -0.93 -1.57"]}], "search": {"charges_tried": [-2, -1, 0, 1, 2], "r2SCAN_relaxations_in_the_small_cell": 181, "r2SCAN_relaxations_in_the_main_cell": 16, "HSE06_relaxations": 5}, "host_crystal": {"lattice": "relaxed in r²SCAN", "primitive_cell_Å": ["3.2351 0.0000 0.0000", "-1.6176 2.8017 0.0000", "0.0000 0.0000 5.2112"], "atoms_Å": ["Zn 0.0000 1.8678 5.2096", "Zn 1.6176 0.9339 2.6040", "O 0.0000 1.8678 1.9767", "O 1.6176 0.9339 4.5823"], "static_permittivity_in_r2SCAN_xx_yy_zz": [8.8, 8.8, 9.7], "supercells": {"small": {"atoms": 72, "nearest_image_Å": 10}, "main": {"atoms": 140, "nearest_image_Å": 12.4, "matrix": [[2, 4, -1], [1, -3, -1], [-4, -3, -1]], "k_point": [0.23, -0.23, 0.25]}, "large": {"atoms": 280, "nearest_image_Å": 16}}}, "run_times": ["search of many r²SCAN relaxations, four at a time, in the small cell, 9 runs (71 to 72 atoms): 276 to 931 s each on 16 vCPUs (AMD EPYC).", "r²SCAN relaxation, in the main cell, 22 runs: 40 to 184 s each on 8 vCPUs (AMD EPYC, Intel Xeon).", "HSE06 band edges, in the primitive cell (4 atoms): 8 s on 32 vCPUs (AMD EPYC).", "r²SCAN band edges, in the primitive cell, 2 runs (4 atoms): 5 to 10 s each on 32 vCPUs (AMD EPYC).", "HSE06 relaxation, in the main cell, 6 runs: 5 to 10 s each on one H100.", "r²SCAN relaxation, in the large cell: 57 s on 32 vCPUs (AMD EPYC).", "r²SCAN relaxation, in the large cell, 2 runs: 5 to 6 s each on one H100.", "PBE0 relaxation, in the main cell, 3 runs: 5 to 6 s each on one H100.", "PBE0 band edges, in the primitive cell (4 atoms): 7 s on 32 vCPUs (AMD EPYC)."]}